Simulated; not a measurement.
{"material": "Ir₂Si on AlN(000-1)", "family": "contacts to nitride semiconductors", "design": {"semiconductor": "AlN", "face": "(000-1)", "contact": "Ir2Si"}, "name": "Ir₂Si on AlN(000-1)", "semiconductor": "AlN", "semiconductor_face": "(000-1)", "contact": "Ir2Si", "contact_structure": "Co₂Si type", "contact_space_group": "Pnma", "spin": "none, so any magnetic order is left out", "terminating_element": null, "segregated_element": null, "method": "Periodic cells of alternating semiconductor and contact, each with two interfaces and its own orientation of the contact, which takes the strain. The learned potential PET-MAD chose each cell's endings and arrangement. Our DFT code then relaxed all but the semiconductor's middle in r²SCAN (PAW, 480 eV). A barrier joins r²SCAN's Fermi level to the bulk's HSE06 band edges through the electrostatic potential in that middle, with spin–orbit coupling in the valence edge. It is the named face's, and the interface energy is the mean of that face's and the opposite one's. The interface energy is against the bulk semiconductor and the strained contact, whose strain energy is the learned potential's, at the chemical potentials given, which are in the middle of any range that is left free, and against the pure element for any added atoms. That with no reservoir has each cell at the potentials that favour it least, of those that the two crystals allow. A relaxation has settled once its forces are under 0.12 eV/Å and the next step promises under 0.03 eV, or once they are under 0.35 eV/Å and two steps have gained under 0.03 eV.", "check_against_measurements": {"summary": "This method failed its comparison with measurements on such contacts. Against published electron barriers of 13 contacts on GaN and AlN, it was 1.16 eV off (root mean square), though studies of n-type and p-type layers differ by more than that among themselves. Within one study, the difference between two contacts was 1.00 eV off, which is worse than the 0.42 eV of predicting none. AlGaN₂, BN, most compounds and interface energies are unchecked. That comparison came before the search was made to favour stoichiometric faces, and a rerun of most of its cases was still worse than predicting none. The calculated gaps of GaN and AlN are 3.15 and 5.61 eV, against a measured 3.43 (Liu et al., MRS Proceedings) and 6.02 (Physical Review B 82, 075208, 2010). So these values are this method's, and aren't known to be a real contact's.", "properties": {}}, "notes": ["with one cell, the barrier is that of the arrangement found, and another search could give a different one", "on this polar face the barrier is rough, as the potential's slope in the semiconductor's middle is followed in a straight line to the face", "every interface is clean and at 0 K; the search lets the outer 3 to 4 Å of each crystal mix, which for a reactive metal can take up most or all of the contact, as that may be only 11 Å thick", "the search is short and can miss the lowest arrangement, and the barriers have no image lowering or band bending", "the k-mesh is shifted to leave out the zone's centre, so states at a band's very edge aren't sampled; a negative barrier means that the Fermi level lies in the band, and its size is rough", "VASP supplied the band edges' small steps from the k-mesh to the true extrema, and the spin–orbit shift", "in choosing the cells, any more or less N than a stoichiometric face has was priced at whichever end of the semiconductor's range of chemical potentials favours it least", "the search could add or remove outer atoms, so the element that meets the contact needn't be the one that usually ends this face"], "electron_barrier_eV": 2.08, "hole_barrier_eV": 3.53, "hse06_band_gap_eV": 5.61, "interface_energy_J_per_m2": 1.79, "interface_energy_with_no_reservoir_J_per_m2": 2.1, "values_are": "means over the cells", "cells_without_a_result": 0, "barrier_standard_error_eV": 0.27, "barrier_standard_error_is": "from the 0.27 eV by which such a contact's cells usually scatter", "chemical_potentials_against_the_elements_eV": {"Al": -1.63, "N": -1.63, "Ir": -0.37, "Si": -0.74}, "cells": [{"contact_face": "(001)", "contact_strains_percent": [4.0, 1.9], "area_angstrom2": 66.8, "formula": "Al72Ir39N72Si23", "electron_barrier_eV": 2.08, "hole_barrier_eV": 3.53, "interface_energy_J_per_m2": 1.79, "rough_electron_barrier_at_the_opposite_face_eV": 3.3, "k_mesh": [6, 2, 1], "largest_force_eV_per_angstrom": 0.047, "relaxation_settled": true, "thickest_mixed_layer_angstrom": 0.0, "contact_atoms": 62, "contact_atoms_over_3.6_angstrom_from_the_semiconductors": 43, "structure_from_the_learned_potential": {"lattice_angstrom": [[4.659, 2.69, 0.0], [-6.212, 10.759, 0.0], [-4.594, 3.147, 35.974]], "species": ["Ir", "Ir", "Ir", "Si", "Si", "Si", "Ir", "Ir", "Ir", "Ir", "Ir", "Si", "Si", "Si", "Ir", "Ir", "Ir", "Ir", "Al", "Al", "Al", "Al", "Al", "Al", "Al", "Al", "N", "N", "N", "N", "N", "N", "N", "N", "Al", "Al", "Al", "Al", "Al", "Al", "Al", "Al", "N", "N", "N", "N", "N", "N", "N", "N", "Al", "Al", "Al", "Al", "Al", "Al", "Al", "Al", "N", "N", "N", "N", "N", "N", "N", "N", "Al", "Al", "Al", "Al", "Al", "Al", "Al", "Al", "N", "N", "N", "N", "N", "N", "N", "N", "Al", "Al", "Al", "Al", "Al", "Al", "Al", "Al", "N", "N", "N", "N", "N", "N", "N", "N", "Al", "Al", "Al", "Al", "Al", "Al", "Al", "Al", "N", "N", "N", "N", "N", "N", "N", "N", "Al", "Al", "Al", "Al", "Al", "Al", "Al", "Al", "N", "N", "N", "N", "N", "N", "N", "N", "Al", "Al", "Al", "Al", "Al", "Al", "Al", "Al", "N", "N", "N", "N", "N", "N", "N", "N", "Al", "Al", "Al", "Al", "Al", "Al", "Al", "Al", "N", "N", "N", "N", "N", "N", "N", "N", "Si", "Si", "Si", "Si", "Si", "Ir", "Ir", "Ir", "Ir", "Ir", "Ir", "Ir", "Si", "Ir", "Si", "Si", "Ir", "Ir", "Ir", "Ir", "Si", "Si", "Si", "Ir", "Ir", "Ir", "Ir", "Ir", "Ir", "Si", "Si", "Si", "Ir", "Ir", "Ir", "Ir", "Ir", "Ir", "Si", "Si", "Si", "Ir", "Ir", "Ir"], "cartesian_positions_angstrom": [[-1.053, 6.545, -14.924], [1.039, 3.014, -14.934], [-3.092, 10.124, -14.936], [1.043, 7.756, -14.897], [-1.011, 11.365, -14.844], [3.142, 4.182, -14.842], [-3.642, 7.447, -13.925], [-1.565, 3.859, -13.942], [-5.615, 11.094, -13.946], [-1.483, 8.655, -12.912], [0.553, 5.121, -12.908], [0.354, 2.618, -12.693], [-3.753, 9.738, -12.692], [-1.683, 6.184, -12.652], [0.909, 7.677, -12.576], [-3.6, 12.253, -12.506], [-1.168, 11.303, -12.507], [3.004, 4.08, -12.506], [-1.51, 8.167, -10.403], [0.107, 5.365, -10.399], [4.562, 2.635, -10.323], [1.602, 2.602, -10.264], [-3.157, 10.845, -10.266], [3.115, 5.329, -10.239], [-0.034, 10.791, -10.238], [-3.081, 5.393, -10.178], [-1.484, 6.314, -9.773], [-3.11, 9.0, -9.724], [0.026, 3.562, -9.724], [1.604, 6.276, -9.652], [0.027, 9.008, -9.652], [1.443, 0.833, -9.631], [-1.593, 11.656, -9.599], [3.084, 3.548, -9.596], [-1.52, 6.296, -7.81], [-3.104, 8.975, -7.782], [0.008, 3.583, -7.782], [0.005, 8.981, -7.75], [1.568, 6.272, -7.749], [1.515, 0.875, -7.725], [-1.568, 11.657, -7.701], [3.098, 3.572, -7.698], [-3.081, 5.393, -7.215], [-1.549, 8.075, -7.2], [0.005, 5.379, -7.2], [-4.652, 8.079, -7.175], [-1.541, 2.69, -7.174], [-3.124, 10.752, -7.166], [1.536, 2.677, -7.165], [-1.572, 13.438, -7.123], [-4.652, 8.069, -5.266], [-3.111, 10.753, -5.26], [1.563, 8.075, -5.287], [-1.551, 8.068, -5.28], [3.109, 5.384, -5.265], [0.0, 5.38, -5.28], [-0.004, -0.004, -5.236], [1.545, 2.688, -5.259], [-1.553, 11.646, -4.68], [1.552, 0.895, -4.675], [0.005, 8.962, -4.696], [-3.102, 8.961, -4.682], [1.552, 6.281, -4.696], [-1.55, 6.277, -4.691], [3.098, 3.59, -4.68], [-0.002, 3.591, -4.682], [-1.553, 11.656, -2.781], [1.553, 0.897, -2.781], [0.0, 8.966, -2.781], [-3.106, 8.966, -2.781], [1.553, 6.276, -2.781], [-1.553, 6.276, -2.781], [3.106, 3.586, -2.781], [0.0, 3.586, -2.781], [-4.659, 8.069, -2.193], [-3.106, 10.759, -2.193], [1.553, 8.069, -2.193], [-1.553, 8.069, -2.193], [3.106, 5.38, -2.193], [0.0, 5.38, -2.193], [0.0, 0.0, -2.193], [1.553, 2.69, -2.193], [-4.659, 8.069, -0.294], [-3.106, 10.759, -0.294], [1.553, 8.069, -0.294], [-1.553, 8.069, -0.294], [3.106, 5.38, -0.294], [0.0, 5.38, -0.294], [0.0, 0.0, -0.294], [1.553, 2.69, -0.294], [-1.553, 11.656, 0.294], [1.553, 0.897, 0.294], [0.0, 8.966, 0.294], [-3.106, 8.966, 0.294], [1.553, 6.276, 0.294], [-1.553, 6.276, 0.294], [3.106, 3.586, 0.294], [0.0, 3.586, 0.294], [-1.553, 11.656, 2.193], [1.553, 0.897, 2.193], [0.0, 8.966, 2.193], [-3.106, 8.966, 2.193], [1.553, 6.276, 2.193], [-1.553, 6.276, 2.193], [3.106, 3.586, 2.193], [0.0, 3.586, 2.193], [-4.659, 8.069, 2.781], [-3.106, 10.759, 2.781], [1.553, 8.069, 2.781], [-1.553, 8.069, 2.781], [3.106, 5.38, 2.781], [0.0, 5.38, 2.781], [0.0, 0.0, 2.781], [1.553, 2.69, 2.781], [-4.658, 8.067, 4.668], [-3.108, 10.761, 4.672], [1.557, 8.069, 4.674], [-1.551, 8.067, 4.669], [3.11, 5.378, 4.67], [0.001, 5.378, 4.675], [-0.001, 0.004, 4.675], [1.553, 2.694, 4.672], [-1.553, 11.658, 5.268], [1.55, 0.907, 5.284], [0.0, 8.962, 5.275], [-3.106, 8.963, 5.268], [1.56, 6.269, 5.279], [-1.549, 6.275, 5.286], [3.102, 3.59, 5.296], [-0.001, 3.584, 5.294], [-1.558, 11.65, 7.146], [-3.104, 8.957, 7.15], [1.564, 6.269, 7.158], [-0.009, 8.957, 7.16], [1.551, 0.916, 7.171], [-1.55, 6.284, 7.177], [0.007, 3.589, 7.181], [3.101, 3.588, 7.184], [-3.115, 10.753, 7.743], [-0.007, 10.756, 7.758], [1.55, 8.052, 7.761], [-1.551, 13.445, 7.766], [0.018, 5.38, 7.786], [-1.555, 8.075, 7.793], [-1.543, 2.692, 7.833], [1.548, 2.714, 7.84], [-3.166, 10.708, 9.613], [-3.075, 5.368, 9.629], [-4.642, 8.084, 9.629], [-6.167, 10.755, 9.63], [-0.002, 5.422, 9.654], [-1.532, 2.674, 9.712], [-1.592, 8.076, 9.71], [1.562, 2.692, 9.754], [-1.55, 6.275, 10.172], [-1.59, 11.616, 10.202], [1.552, 0.896, 10.215], [0.01, 8.96, 10.23], [-3.133, 8.96, 10.261], [3.185, 3.567, 10.319], [1.555, 6.262, 10.339], [-0.018, 3.653, 10.383], [-1.958, 11.569, 11.902], [0.468, 9.233, 11.895], [-0.494, 4.025, 12.068], [3.347, 3.188, 12.107], [1.711, 6.464, 12.148], [-1.926, 5.951, 12.267], [1.955, 1.29, 12.293], [-3.363, 8.693, 12.473], [-1.086, 10.085, 13.428], [3.251, 5.013, 13.463], [-5.568, 9.995, 13.642], [0.513, 5.254, 13.725], [0.912, 2.982, 13.777], [0.498, 7.948, 13.891], [-3.314, 10.707, 14.048], [-1.86, 7.61, 13.954], [2.91, 2.406, 14.725], [-1.738, 4.784, 15.114], [-3.853, 8.383, 15.187], [0.414, 1.291, 15.392], [2.929, 5.195, 15.984], [0.931, 8.724, 16.086], [-1.23, 12.205, 16.104], [0.906, 3.948, 16.209], [-1.205, 7.469, 16.21], [-3.327, 11.024, 16.383], [3.346, 2.957, 17.403], [1.274, 6.548, 17.334], [-0.74, 10.11, 17.364], [1.258, 1.783, 17.569], [-0.838, 5.3, 17.355], [-2.846, 8.852, 17.465], [-0.863, 2.93, 18.227], [-2.874, 6.486, 18.25], [-5.01, 10.048, 18.296], [1.479, 4.263, 18.973], [-0.572, 7.843, 18.987], [-2.652, 11.42, 18.996], [3.557, 3.068, 19.862], [1.521, 6.669, 19.808], [-0.558, 10.231, 19.825], [0.995, 1.581, 19.943], [-1.032, 5.179, 19.903], [-3.125, 8.762, 19.907]]}, "structure_relaxed_in_r2scan": {"lattice_angstrom": [[4.659, 2.69, 0.0], [-6.212, 10.759, 0.0], [-4.722, 3.076, 35.968]], "species": ["Ir", "Ir", "Ir", "Si", "Si", "Si", "Ir", "Ir", "Ir", "Ir", "Ir", "Si", "Si", "Si", "Ir", "Ir", "Ir", "Ir", "Al", "Al", "Al", "Al", "Al", "Al", "Al", "Al", "N", "N", "N", "N", "N", "N", "N", "N", "Al", "Al", "Al", "Al", "Al", "Al", "Al", "Al", "N", "N", "N", "N", "N", "N", "N", "N", "Al", "Al", "Al", "Al", "Al", "Al", "Al", "Al", "N", "N", "N", "N", "N", "N", "N", "N", "Al", "Al", "Al", "Al", "Al", "Al", "Al", "Al", "N", "N", "N", "N", "N", "N", "N", "N", "Al", "Al", "Al", "Al", "Al", "Al", "Al", "Al", "N", "N", "N", "N", "N", "N", "N", "N", "Al", "Al", "Al", "Al", "Al", "Al", "Al", "Al", "N", "N", "N", "N", "N", "N", "N", "N", "Al", "Al", "Al", "Al", "Al", "Al", "Al", "Al", "N", "N", "N", "N", "N", "N", "N", "N", "Al", "Al", "Al", "Al", "Al", "Al", "Al", "Al", "N", "N", "N", "N", "N", "N", "N", "N", "Al", "Al", "Al", "Al", "Al", "Al", "Al", "Al", "N", "N", "N", "N", "N", "N", "N", "N", "Si", "Si", "Si", "Si", "Si", "Ir", "Ir", "Ir", "Ir", "Ir", "Ir", "Ir", "Si", "Ir", "Si", "Si", "Ir", "Ir", "Ir", "Ir", "Si", "Si", "Si", "Ir", "Ir", "Ir", "Ir", "Ir", "Ir", "Si", "Si", "Si", "Ir", "Ir", "Ir", "Ir", "Ir", "Ir", "Si", "Si", "Si", "Ir", "Ir", "Ir"], "cartesian_positions_angstrom": [[-0.904, 6.642, -14.924], [1.161, 3.084, -14.964], [-2.972, 10.216, -14.951], [1.184, 7.847, -14.921], [-0.895, 11.444, -14.889], [3.254, 4.246, -14.894], [-3.529, 7.529, -13.965], [-1.446, 3.933, -14.006], [-5.519, 11.164, -14.018], [-1.427, 8.727, -12.838], [0.629, 5.153, -12.834], [0.434, 2.638, -12.742], [-3.712, 9.825, -12.735], [-1.653, 6.203, -12.72], [0.947, 7.713, -12.612], [-3.552, 12.298, -12.495], [-1.098, 11.371, -12.551], [3.078, 4.129, -12.558], [-1.51, 8.17, -10.383], [0.109, 5.365, -10.382], [4.558, 2.631, -10.32], [1.597, 2.598, -10.272], [-3.164, 10.845, -10.271], [3.112, 5.335, -10.27], [-0.034, 10.787, -10.268], [-3.076, 5.395, -10.212], [-1.483, 6.316, -9.764], [-3.118, 8.998, -9.723], [0.02, 3.559, -9.722], [1.608, 6.284, -9.643], [0.035, 9.009, -9.646], [1.439, 0.832, -9.621], [-1.593, 11.645, -9.604], [3.076, 3.556, -9.604], [-1.526, 6.292, -7.824], [-3.111, 8.971, -7.8], [0.002, 3.578, -7.8], [0.007, 8.98, -7.761], [1.569, 6.273, -7.76], [1.509, 0.871, -7.739], [-1.57, 11.652, -7.722], [3.094, 3.573, -7.722], [-3.084, 5.392, -7.196], [-1.552, 8.074, -7.195], [0.004, 5.377, -7.194], [-4.656, 8.078, -7.164], [-1.544, 2.687, -7.163], [-3.127, 10.749, -7.162], [1.533, 2.676, -7.161], [-1.579, 13.434, -7.122], [-4.656, 8.068, -5.271], [-3.114, 10.751, -5.268], [1.561, 8.074, -5.289], [-1.555, 8.067, -5.288], [3.107, 5.382, -5.27], [-0.003, 5.378, -5.288], [-0.01, -0.006, -5.246], [1.542, 2.687, -5.268], [-1.556, 11.646, -4.671], [1.548, 0.894, -4.669], [0.002, 8.961, -4.686], [-3.104, 8.961, -4.674], [1.55, 6.28, -4.686], [-1.55, 6.278, -4.682], [3.096, 3.588, -4.671], [-0.003, 3.59, -4.674], [-1.553, 11.656, -2.781], [1.553, 0.897, -2.781], [0.0, 8.966, -2.781], [-3.106, 8.966, -2.781], [1.553, 6.276, -2.781], [-1.553, 6.276, -2.781], [3.106, 3.586, -2.781], [0.0, 3.586, -2.781], [-4.659, 8.069, -2.193], [-3.106, 10.759, -2.193], [1.553, 8.069, -2.193], [-1.553, 8.069, -2.193], [3.106, 5.38, -2.193], [0.0, 5.38, -2.193], [0.0, 0.0, -2.193], [1.553, 2.69, -2.193], [-4.659, 8.069, -0.294], [-3.106, 10.759, -0.294], [1.553, 8.069, -0.294], [-1.553, 8.069, -0.294], [3.106, 5.38, -0.294], [0.0, 5.38, -0.294], [0.0, 0.0, -0.294], [1.553, 2.69, -0.294], [-1.553, 11.656, 0.294], [1.553, 0.897, 0.294], [0.0, 8.966, 0.294], [-3.106, 8.966, 0.294], [1.553, 6.276, 0.294], [-1.553, 6.276, 0.294], [3.106, 3.586, 0.294], [0.0, 3.586, 0.294], [-1.553, 11.656, 2.193], [1.553, 0.897, 2.193], [0.0, 8.966, 2.193], [-3.106, 8.966, 2.193], [1.553, 6.276, 2.193], [-1.553, 6.276, 2.193], [3.106, 3.586, 2.193], [0.0, 3.586, 2.193], [-4.659, 8.069, 2.781], [-3.106, 10.759, 2.781], [1.553, 8.069, 2.781], [-1.553, 8.069, 2.781], [3.106, 5.38, 2.781], [0.0, 5.38, 2.781], [0.0, 0.0, 2.781], [1.553, 2.69, 2.781], [-4.658, 8.065, 4.672], [-3.11, 10.758, 4.678], [1.557, 8.068, 4.679], [-1.552, 8.065, 4.676], [3.108, 5.376, 4.674], [-0.001, 5.378, 4.68], [-0.0, 0.004, 4.68], [1.552, 2.692, 4.676], [-1.552, 11.656, 5.257], [1.55, 0.907, 5.278], [0.001, 8.96, 5.267], [-3.105, 8.961, 5.264], [1.559, 6.27, 5.272], [-1.55, 6.273, 5.284], [3.101, 3.589, 5.285], [-0.002, 3.584, 5.284], [-1.556, 11.645, 7.143], [-3.101, 8.955, 7.159], [1.564, 6.269, 7.16], [-0.007, 8.953, 7.161], [1.552, 0.914, 7.18], [-1.55, 6.282, 7.19], [0.006, 3.588, 7.18], [3.097, 3.585, 7.184], [-3.11, 10.752, 7.724], [-0.007, 10.75, 7.742], [1.548, 8.05, 7.754], [-1.555, 13.439, 7.741], [0.02, 5.379, 7.768], [-1.55, 8.074, 7.778], [-1.544, 2.69, 7.81], [1.544, 2.714, 7.818], [-3.159, 10.713, 9.613], [-3.069, 5.369, 9.643], [-4.637, 8.079, 9.627], [-6.178, 10.748, 9.618], [-0.001, 5.423, 9.654], [-1.538, 2.665, 9.703], [-1.587, 8.077, 9.715], [1.559, 2.686, 9.755], [-1.546, 6.28, 10.141], [-1.578, 11.612, 10.18], [1.547, 0.888, 10.159], [0.018, 8.963, 10.234], [-3.13, 8.963, 10.21], [3.176, 3.562, 10.278], [1.56, 6.257, 10.316], [-0.025, 3.649, 10.343], [-1.905, 11.602, 11.903], [0.464, 9.232, 11.918], [-0.496, 3.991, 12.039], [3.322, 3.173, 12.091], [1.723, 6.435, 12.144], [-1.926, 5.925, 12.264], [1.991, 1.256, 12.235], [-3.351, 8.698, 12.451], [-1.056, 10.106, 13.424], [3.235, 5.006, 13.419], [-5.572, 10.043, 13.643], [0.485, 5.199, 13.673], [0.877, 2.924, 13.76], [0.48, 7.878, 13.85], [-3.302, 10.702, 14.023], [-1.874, 7.645, 13.91], [2.897, 2.418, 14.658], [-1.767, 4.798, 15.102], [-3.848, 8.458, 15.185], [0.364, 1.308, 15.42], [2.876, 5.2, 15.945], [0.927, 8.761, 16.012], [-1.228, 12.222, 16.082], [0.865, 3.975, 16.169], [-1.204, 7.479, 16.153], [-3.314, 11.07, 16.346], [3.358, 2.956, 17.37], [1.264, 6.58, 17.303], [-0.725, 10.128, 17.33], [1.282, 1.828, 17.558], [-0.83, 5.336, 17.33], [-2.812, 8.89, 17.414], [-0.869, 2.94, 18.188], [-2.884, 6.513, 18.216], [-4.99, 10.068, 18.269], [1.502, 4.271, 18.934], [-0.568, 7.875, 18.946], [-2.637, 11.462, 18.975], [3.579, 3.094, 19.825], [1.553, 6.698, 19.752], [-0.534, 10.273, 19.773], [1.0, 1.589, 19.91], [-1.01, 5.2, 19.819], [-3.107, 8.794, 19.844]]}}], "notes_on_the_results": {"notes": ["the search could add or remove atoms at the chemical potentials given, as if from a reservoir, and the interface energy includes what that gained; had the two crystals been their only source, with pure elements left over, the same cells would give 2.10 J/m², or less if those elements reacted in turn"]}, "run_times": ["structure search with the learned potential PET-MAD (206 atoms): 1,093 s on 16 vCPUs (AMD EPYC).", "r²SCAN relaxation in our DFT code (206 atoms): 564 s on 16 vCPUs (Intel Xeon).", "r²SCAN single point in our DFT code (206 atoms): 1,250 s on 16 vCPUs (Intel Xeon)."]}